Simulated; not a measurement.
{"formula": "Mg3HfRh4", "space_group": "P4/mmm", "property": "optical response and colour of a metal", "method": {"name": "r²SCAN", "program": "dft", "known_error": "In our tests on 21 metals, its reflectance near 633 nm missed the measured one by 4 percentage points in the median, but by 19 to 28 in copper, TiN and AuAl₂, and in an earlier test by 38 in VN."}, "notes": ["The spectrum is that of independent particles, without local fields or spin–orbit coupling. The free electrons' damping isn't calculated, but taken as 0.1 eV. The transitions between bands are smeared by 0.1 eV, and their lifetimes, which would smooth peaks and dips, are left out.", "A reflectance is a flat surface's at normal incidence, and the colour is that of its mirror reflection in daylight. They and ε are means over polarisations. The film is free-standing and has that mean ε, and the sunlight is AM1.5G. The sphere is far smaller than the wavelength, and a value for a range is a mean over photon energy.", "The lowest plasmon is taken as the first energy at which ε₁ rises through zero with an ε₂ under 2, or under 5 if that zero is sharp. The strongest peak of energy loss can lie far higher. Over 8 eV ε₁ often grazes zero, so the plasmon can be many eV wide, and another zero could have counted. Its energy hasn't been tested against measurement."], "structure": {"cell": {"a": 4.418, "c": 6.264}, "sites": [["Mg", "1a", 0, 0, 0], ["Mg", "1b", 0, 0, 0.5], ["Mg", "1c", 0.5, 0.5, 0], ["Hf", "1d", 0.5, 0.5, 0.5], ["Rh", "4i", 0, 0.5, 0.2496]], "relaxed_in": "r²SCAN", "starting_structure": "a calculated one from the Open Quantum Materials Database"}, "values": {"unscreened_plasma_energy_of_free_electrons_eV": 5.25, "least_unscreened_plasma_energy_over_polarisations_eV": 5.17, "polarisation_of_plasmon_and_onset": "none, as they are those of the mean ε", "lowest_plasmon_eV": 14.94, "interband_onset_eV": null, "reflectance_percent": {"450 nm": 51, "550 nm": 57, "633 nm": 58, "650 nm": 58}, "permittivity_at_633_nm": {"ε1": -2.9, "ε2": 21}, "interband_ε2": {"0.5 eV": 41, "0.75 eV": 42, "1 eV": 25, "1.25 eV": 19, "1.5 eV": 21, "2 eV": 20, "3 eV": 10, "5 eV": 9.8}, "plasmonic_quality_−ε1/ε2_at_633_nm": 0.14, "colour_CIELAB": {"L*": 80, "a*": 0, "b*": 6, "C*": 6}, "sunlight_absorbed_by_an_opaque_piece_percent": 40, "daylight_through_a_10_nm_film_percent": 26, "width_of_hyperbolic_range_eV": 0.0, "absorption_of_a_small_sphere_in_water_um2_per_um3": {"400 to 700 nm": 19, "700 to 1350 nm": 6.1}, "mean_interband_ε2_from_800_to_2500_nm": 29}, "ground_state": {"method": "r²SCAN", "program": "dft", "energy_above_hull_meV_per_atom": 0, "magnetic_order": "none"}, "notes_on_the_results": {"notes": ["The free electrons' plasma energy is 5.25 eV (5.3 across c and 5.2 along c). The mean ε₁ first rises through zero at 3.48 eV, but with an ε₂ of 8.2 that is too damped to count as a plasmon. The lowest zero that is sharp, or has little loss, is the plasmon at 14.94 eV.", "Up to 8 eV, the mean ε₂ of the transitions between bands has local peaks of 44 at 0.6 eV and 10 at 4.8 eV. It is already over 1 at 0.3 eV, the lowest energy that is looked at, so no onset is given. A clear window, in which it stays under 1 just above the plasmon, is looked for only where the plasmon lies under 5 eV.", "At 633 nm, by axis, ε is −6.5 + 18i across c and 4.2 + 26i along c. Depending on the polarisation, it reflects 60% across c and 55% along c, a contrast of 5 points.", "The absorption of a small sphere of it in water has no strong, clear peak between 0.5 and 5 eV, but rises to 52 μm² per μm³ by 5 eV. The sphere's plasmon needs ε₁ near −3.5 and a small ε₂.", "From 1.52 eV to 2.04 eV, ε₁ is negative for one polarisation and positive for another, and that is the widest of several such stretches. But to count as hyperbolic it has to be larger in size than ε₂ in both, and no such range is 0.05 eV wide. Within that stretch it comes nearest at 1.82 eV, where ε is −7.1 + 21i across c and 7.1 + 21i along c."]}, "run_times": {"this_property": ["r²SCAN single point with independent-particle optics (8 atoms, 490 k-points, 245-point k-mesh for the optics, 126 bands, k·p interpolation between the k-points): 62 s on 4 vCPUs (AMD EPYC)."]}}